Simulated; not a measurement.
{"formula": "Ti5Al2Sn", "space_group": "I4/mmm", "property": "a calculation that gave no result", "of": {"calculation": "magnetocrystalline anisotropy", "settings": {"functional": "r2SCAN", "self-consistent": false}}, "method": {"name": "magnetocrystalline anisotropy, for the crystal as relaxed in r²SCAN", "program": "dft"}, "caution": "The crystal's structure or ground state is in some doubt; see the notes after the results.", "structure": {"cell": {"a": 4.05, "c": 16.57}, "sites": [["Ti", "2a", 0, 0, 0], ["Ti", "8g", 0, 0.5, 0.1311], ["Al", "4e", 0, 0, 0.2489], ["Sn", "2b", 0, 0, 0.5]], "relaxed_in": "r²SCAN", "starting_structure": "a calculated one from the Alexandria database"}, "ground_state": {"method": "r²SCAN", "program": "dft", "energy_above_hull_meV_per_atom": 12, "magnetic_order": "antiferromagnetic", "kind_of_order_is_decided_in_this_method": false}, "notes_on_the_results": {"notes": ["The anisotropy is not settled, since the spins' response to spin–orbit coupling could not be solved.", "The remaining notes are on the crystal's structure and ground state.", "The magnetic order is undecided, since the lowest states are too close to rank with confidence. DFT often gives a metal weak moments that the real one lacks, so this one's may not be real."]}, "run_times": {"this_calculation": ["r²SCAN single point with force-theorem magnetic anisotropy, stopped by an error (8 atoms, 486 k-points, spin-polarised): 39 s on 16 vCPUs (AMD EPYC)."]}}